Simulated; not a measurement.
{"formula": "Zn2Si2AsP3", "space_group": "C2", "property": "second-order optical susceptibility", "method": {"name": "r²SCAN perturbation theory to third order, for the electrons at low frequency with the ions held", "program": "The DFT code, with our own scripts for the figures over directions", "known_error": "The error of these figures isn't known, since our tests against measurement counted no such run."}, "notes": ["The response has local fields but no excitons, and keeps r²SCAN's own gap, which is about 1.5 eV on its k-mesh, though a mesh can miss the band edges.", "A direction in square brackets is a lattice vector's.", "The remaining notes are on the crystal's structure and ground state.", "The gap in r²SCAN is typically 20 to 30% too narrow, by our tests."], "caution": "Some of these results are doubtful; see the notes after them.", "structure": {"cell": {"a": 11.867, "b": 5.424, "c": 5.443, "beta": 116.99}, "sites": [["Zn", "4c", 0.1287, 0, 0.8704], ["Si", "4c", 0.1269, 0.5136, 0.3824], ["As", "2a", 0, 0.2698, 0], ["P", "2b", 0, 0.7427, 0.5], ["P", "4c", 0.2499, 0.7595, 0.268]], "relaxed_in": "r²SCAN", "starting_structure": "a calculated one from the Materials Project"}, "values": {"powder_d_pm_per_V": null, "largest_d_with_pump_and_harmonic_polarised_alike_pm_per_V": null}, "ground_state": {"method": "r²SCAN", "program": "dft", "energy_above_hull_meV_per_atom": 4, "magnetic_order": "none"}, "notes_on_the_results": {"notes": ["This run failed a check, so its figures are only in these notes, as calculated, and aren't given as values. The program's own bound on the numerical error of its third-order response, in r²SCAN, stayed over a quarter of the largest entry on the meshes that were tried.", "d = χ⁽²⁾/2 in pm/V, with x along a, y along b and z normal to both: d₁₆ = +46.5, d₂₃ = −44.2, d₁₄ = −37.3, d₂₂ = +1.46, and symmetry gives the rest.", "Kurtz and Perry's root mean square over orientations, as for a powder, is 49.6 pm/V. With the pump and its harmonic polarised alike, d reaches 69.4 pm/V, along [1 2 −1].", "The electrons' refractive index at low frequency is 3.119 for light polarised along b; 3.120 at θ = 18° from z and φ = 180° from x; 3.151 at θ = 72° from z and φ = 0° from x (x lies along a, and z is normal to a and b). Miller's ratio, the powder's d over the cube of the mean susceptibility of 8.80, is 0.073 pm/V.", "The k-points, the basis and the real-space grids leave an error of up to about 42% of the largest entry of χ⁽²⁾. That is the program's own bound, whose part from the k-points was 2 to 25 times the true error in our tests."]}, "run_times": {"this_property": ["r²SCAN DFPT Raman tensors and χ⁽²⁾ with their ground state, 2 runs (8 atoms, 6×6×6 non-uniform k-mesh for the field's response in a reduced basis): 4.5 min (5×5×5 k-mesh) and 5.9 min (6×6×6 k-mesh) on 16 vCPUs (AMD EPYC)."]}}